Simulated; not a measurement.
{"formula": "LaMg2Cu9", "space_group": "P6_3/mmc", "property": "electron–phonon coupling and superconductivity", "method": {"name": "Harmonic phonons and their coupling to the electrons by linear response in r²SCAN, without spin–orbit coupling, and then the isotropic Eliashberg equations, with an assumed μ* of 0.13, the conventional value (arXiv:cond-mat/9604124), which we take at the phonons' root mean square energy", "program": "dft", "known_error": "In our tests on 39 superconductors it gave 0.3 to 5.5 times the measured transition temperature, and typically 1.3 times, on 20 its λ was typically 1.5 times the value inferred from experiment, and a few metals that hardly superconduct, or don't, got transitions of up to 12 K."}, "notes": ["The mesh of phonons stands for a supercell 15 Å wide. The electrons' smearing of 0.4 eV, with which the phonons were calculated, can hide a weak charge-density wave. For the sums over the Fermi surface, the phonons and their coupling were interpolated onto a much denser mesh.", "A transition temperature of zero means that none was found down to 0.1 K."], "values": {"electron_phonon_coupling_lambda": 0.33, "lambda_by_the_element_that_moves": {"La": 0.06, "Mg": 0.03, "Cu": 0.24}, "three_lowest_branches_share_of_lambda_percent": 15, "most_strongly_coupled_share_of_the_zone_that_gives_half_of_lambda_percent": 45, "superconducting_temperature_K": 0.0, "superconducting_temperature_at_other_mu_star_K": {"0.10": 0.16, "0.16": 0}, "superconducting_temperature_anisotropic_K": 0.0, "sommerfeld_coefficient_with_phonon_enhancement_mJ_per_K2_per_mol_of_formula_units": 16, "states_of_both_spins_at_fermi_level_per_eV_per_atom": 0.43, "plasma_energy_eV": 3.9, "root_mean_square_fermi_speed_1e6_m_per_s": 0.44, "coupling_weighted_logarithmic_mean_phonon_energy_meV": 14, "coupling_weighted_root_mean_square_phonon_energy_meV": 17, "lambda_times_mean_square_phonon_energy_meV2": 92, "phonon_energy_below_which_half_of_lambda_lies_meV": 14, "highest_phonon_energy_meV": 35}, "structure": {"cell": {"a": 5.039, "c": 16.077}, "sites": [["La", "2c", "1/3", "2/3", 0.25], ["Mg", "4f", "1/3", "2/3", 0.0297], ["Cu", "2a", 0, 0, 0], ["Cu", "2b", 0, 0, 0.25], ["Cu", "2d", "1/3", "2/3", 0.75], ["Cu", "12k", 0.1677, 0.3354, 0.622]], "relaxed_in": "r²SCAN", "starting_structure": "a calculated one from the Materials Project"}, "ground_state": {"method": "r²SCAN", "program": "dft", "energy_above_hull_meV_per_atom": 0, "magnetic_order": "none"}, "notes_on_the_results": {"notes": ["With an eighth of the points on the mesh for the Fermi surface, λ comes out within 1%. The density of states on the mesh for the Fermi surface is 6% above the converged one, so λ is probably about as much too high. The figure that is given for the states at the Fermi level is the converged one, and not the mesh's. There were 2 runs, in which the phonons' mesh, the k-points and the Fermi surface's mesh stood for supercells of the following widths. At 15, 30 and 91 Å, the Fermi surface wasn't well resolved, and λ was 0.33. The run at 15, 30 and 121 Å gave this result. The phonons' own mesh wasn't refined. The phonons were calculated directly at none of the wavevectors that would double the primitive cell, so an instability there could be missed."]}, "run_times": {"this_property": ["r²SCAN single point (24 atoms, 50 k-points): 20 s on 4 vCPUs (Intel Xeon).", "r²SCAN single point (24 atoms, 300 k-points): 28 s on 16 vCPUs (Intel Xeon).", "r²SCAN relaxation (24 atoms, 192 k-points, 4 steps): 10 s on 16 vCPUs (AMD EPYC).", "r²SCAN DFPT electron–phonon coupling with its ground state, Boltzmann resistivity and Eliashberg equations, 2 runs (24 atoms, 72 k-points, 9-point q-mesh): 86 min (4,608-point fine k- and q-mesh) and 1.7 h (1,944-point fine k- and q-mesh) on 60 vCPUs (Intel Xeon).", "Together these used 188 vCPU-hours."]}}